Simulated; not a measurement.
{"formula": "Se2S", "space_group": "P1", "property": "second-order optical susceptibility", "method": {"name": "r²SCAN perturbation theory to third order, for the electrons at low frequency with the ions held, on the structure from r²SCAN+rVV10", "program": "The DFT code, with our own scripts for the figures over directions", "known_error": "In our tests on CdTe, ZnGeP₂, GaAs and ZnO, whose gaps in r²SCAN are under 1.5 eV, the largest entries were 1.2, 1.2, 1.35 and 3.2 times those measured with infrared light (ZnO's by Zu et al., arXiv:2304.14532), and a smaller entry was far rougher."}, "notes": ["The response has local fields but no excitons, and keeps r²SCAN's own gap, which is about 1.5 eV on its k-mesh, though a mesh can miss the band edges.", "d is half of χ⁽²⁾, in Voigt's notation with x along a and y in the plane of a and b. Symmetry, and Kleinman's at low frequency, gives the entries that aren't listed, and all change sign in the inverted crystal.", "A powder's d is Kurtz and Perry's root mean square over orientations, which ignores phase matching. The largest d is a size, without its sign.", "The remaining notes are on the crystal's structure and ground state.", "The gap in r²SCAN+rVV10 is typically 20 to 30% too narrow, by our tests."], "caution": "The crystal's structure or ground state is in some doubt; see the notes after the results.", "values": {"powder_d_pm_per_V": 10.4, "largest_d_with_pump_and_harmonic_polarised_alike_pm_per_V": 21.2, "light_polarised_for_that_d": "at θ = 81° from z and φ = 93° from x", "d_pm_per_V": {"d22": 20.6, "d11": 6.51, "d33": 3.47, "d16": 3.0, "d32": 2.53, "d14": -1.87, "d23": 1.28, "d13": -0.99, "d31": 0.71, "d12": -0.35}, "refractive_indices_for_light_polarised": {"at θ = 42° from z and φ = −2° from x": 2.099, "at θ = 88° from z and φ = −94° from x": 2.279, "at θ = 48° from z and φ = 175° from x": 2.892}, "miller_ratio_pm_per_V": 0.084}, "structure": {"cell": {"a": 5.68, "b": 5.726, "c": 5.584, "alpha": 81.74, "beta": 88.68, "gamma": 78.94}, "sites": [["Se", "1a", 0, 0, 0], ["Se", "1a", 0.0288, 0.5848, 0.1151], ["Se", "1a", 0.4522, 1.001, 0.5598], ["Se", "1a", 0.631, 0.5391, 0.1909], ["S", "1a", 0.0604, 0.0471, 0.6067], ["S", "1a", 0.5773, 0.6106, 0.5678]], "relaxed_in": "r²SCAN+rVV10", "starting_structure": "a calculated one from the Alexandria database"}, "ground_state": {"method": "r²SCAN+rVV10", "program": "dft", "energy_above_hull_meV_per_atom": 59, "magnetic_order": "none"}, "notes_on_the_results": {"notes": ["Miller's ratio is the powder's d over the cube of the mean linear susceptibility. The run bounds its own numerical error at 0.05 pm/V in an entry of d.", "The remaining notes are on the crystal's structure and ground state.", "The crystal's relaxation moved far from the starting structure.", "Another structure of this formula, one built by analogy with a form of TeSe₂, in space group C2, lies 24 meV per atom below the crystal."]}, "run_times": {"this_property": ["r²SCAN DFPT Raman tensors and χ⁽²⁾ with their ground state (6 atoms, 4×4×4 k-mesh, 9×9×9 k-mesh for the density and further k-points of its own for the field's response): 4.7 min on 16 vCPUs (AMD EPYC)."]}}